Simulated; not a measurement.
{"formula": "Cd2Br3Cl", "space_group": "Pm", "property": "electric field gradients and quadrupole couplings", "method": {"name": "r²SCAN+rVV10", "program": "dft", "known_error": "In our tests on 74 crystals, 83 quadrupole couplings of various elements lay typically 10% from the measured ones, and within 25% four times in five, though small ones can be far off."}, "notes": ["The gradients are for atoms at rest. Vzz is the tensor's principal value of largest size. A coupling is the size of eQVzz/h, for the isotope's tabulated quadrupole moment Q (Stone, IAEA, INDC(NDS)-0833, 2021). A site's number counts its element's sites in the structure's order.", "The remaining notes are on the crystal's structure and ground state.", "The gap of a halide in r²SCAN+rVV10 is typically 25 to 35% too narrow, by our tests."], "values": {"sites": {"Cd1": {"Vzz_1e21_V_per_m2": 1.42, "asymmetry": 0.11}, "Cd2": {"Vzz_1e21_V_per_m2": 0.9, "asymmetry": 0.22}, "Br1": {"Vzz_1e21_V_per_m2": -2.31, "asymmetry": 0.2, "isotope": "79Br", "quadrupole_coupling_size_MHz": 17.3, "highest_NQR_line_MHz": 8.68}, "Br2": {"Vzz_1e21_V_per_m2": -4.79, "asymmetry": 0.42, "isotope": "79Br", "quadrupole_coupling_size_MHz": 35.7, "highest_NQR_line_MHz": 18.4}, "Br3": {"Vzz_1e21_V_per_m2": -3.21, "asymmetry": 0.15, "isotope": "79Br", "quadrupole_coupling_size_MHz": 23.9, "highest_NQR_line_MHz": 12.0}, "Cl": {"Vzz_1e21_V_per_m2": -3.83, "asymmetry": 0.2, "Vzz_axis": "at 58° to its shortest bond (to Cd)", "isotope": "35Cl", "quadrupole_coupling_size_MHz": 7.57, "highest_NQR_line_MHz": 3.81}}}, "structure": {"cell": {"a": 6.824, "b": 3.946, "c": 6.606, "beta": 110.02}, "sites": [["Cd", "1a", 0, 0, 0], ["Cd", "1b", 0.4959, 0.5, 0.9986], ["Br", "1a", 0.247, 0, 0.7434], ["Br", "1a", 0.7487, 0, 0.2522], ["Br", "1b", 0.7468, 0.5, 0.7459], ["Cl", "1b", 0.2395, 0.5, 0.2255]], "relaxed_in": "r²SCAN+rVV10", "starting_structure": "a calculated one from the Open Quantum Materials Database"}, "ground_state": {"method": "r²SCAN+rVV10", "program": "dft", "energy_above_hull_meV_per_atom": 3, "magnetic_order": "none"}, "notes_on_the_results": {"notes": ["By Löwdin's projections, Cl's p orbital along the axis of Vzz holds 1.91 electrons, and the two across it 1.87 each on average. These counts move charge from anions to cations, so they compare only between sites with like neighbours, and to about 0.03 electron. In our tests an imbalance of under 0.2 electron followed the gradient poorly."]}, "run_times": {"this_property": ["r²SCAN+rVV10 single point with electric field gradients (6 atoms, 240 k-points): 24 s on 4 vCPUs (Intel Xeon).", "r²SCAN+rVV10 single point (6 atoms, 240 k-points): 39 s on 4 vCPUs (Intel Xeon).", "Together these used 4.2 vCPU-minutes."]}}